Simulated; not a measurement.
{"material": "amorphous B₀.₈Zn₀.₂O₁.₄ on GaN", "family": "amorphous insulators on GaN and silicon carbide", "design": {"channel": "GaN", "host": "B", "guest": "Zn", "share": 0.2, "nitrogen": 0}, "what": "one cell of amorphous B₀.₈Zn₀.₂O₁.₄", "formula": "Zn11B44O77", "method": "Quenched from the melt with the learned potential PET-MAD, which also gave the vibrations, and relaxed with its cell in r²SCAN (our DFT code). The gap with vibrations is from one snapshot, so its difference from the gap at rest is noisy. A gap is at Γ. It passes over one filled level for every 20 anions, and up to as many empty ones that are spread over fewer than ten atoms. The optical permittivity is from r²SCAN in VASP.", "check_against_measurements": {"summary": "Barriers for holes were compared with 18 photoemission values from three groups, mostly of simple oxides on GaN. A change of insulator within one group's values was 0.63 eV off, against 1.03 eV for predicting no change, but among the metal oxides alone it was hardly better than predicting no change. Barriers for electrons failed the same check (1.6 eV off, no better than no change), and oxynitrides, the interface's own dipole and the other properties are unchecked.", "properties": {"barrier for holes": {"bar": "missed, with an error in a change of 0.63 eV, where 0.5 was allowed and predicting no change gives 1.03", "least_change_taken_as_resolved": "0.65 eV"}}, "failed": {"barrier for electrons": "an error in a change of 1.63 eV, against a bar of 0.50 and 1.60 for predicting no change"}}, "known_limit": "Against 12 measured cases on GaN and SiC, ten of this method's conduction edges were within about 0.8 eV, as often high as low. MgO's was about 3 eV too low, and that of an oxide of Al and Ti 1.5 eV too high. So a change in the barrier for electrons between insulators was no better than predicting none.", "caveats": ["By our own rule, a cell is partly crystallised if its cations' strongest Bragg peak is over half a perfect crystal's. Glassy ones have 0.15 to 0.4 of it, and some lie between.", "The hybrid's gaps of these glasses can miss those of real films by about 2 eV either way. Silica's is 9.9 eV against a measured 8.9 (Afanas'ev and Stesmans, 2000), and MgO's barriers on GaN are 2.3 eV for holes and 0.1 for electrons, against a measured 1.2 and 2.8 (Supardan and colleagues, 2019)."], "quench_ps": 14.7, "partly_crystallised": false, "density_g_cm3": 2.256, "optical_permittivity_zz": 2.27, "gap_ev": {"r2scan": 4.899, "hse06": 6.153, "dielectric_dependent_pbe0": 8.894, "dielectric_dependent_pbe0_with_vibrations": 8.679}, "cations": {"B": {"anions_around": 3.068, "median_bond_angstrom": 1.369}, "Zn": {"anions_around": 4.091, "median_bond_angstrom": 1.966}}, "largest_force_left_ev_angstrom": 0.056, "structure_from_learned_potential": {"lattice_angstrom": [[12.114, 0.0, 0.0], [0.0, 12.114, 0.0], [0.0, 0.0, 12.114]], "sites_fractional": [["Zn", 0.2898, 0.6217, 0.8092], ["O", 0.5899, 0.6331, 0.9636], ["B", 0.0391, 0.7792, 0.1169], ["B", 0.1251, 0.9245, 0.9842], ["O", 0.0341, 0.7454, 0.7904], ["O", 0.9344, 0.8598, 0.4435], ["B", 0.8479, 0.3547, 0.2148], ["O", 0.016, 0.0709, 0.8333], ["O", 0.1785, 0.5986, 0.5296], ["O", 0.594, 0.9405, 0.0665], ["B", 0.032, 0.0632, 0.271], ["Zn", 0.1796, 0.6797, 0.9967], ["B", 0.059, 0.6326, 0.7947], ["O", 0.6074, 0.8419, 0.2922], ["O", 0.435, 0.5457, 0.1427], ["O", 0.4029, 0.9752, 0.036], ["B", 0.5359, 0.7385, 0.6875], ["B", 0.9228, 0.9449, 0.1454], ["O", 0.1268, 0.5335, 0.3501], ["O", 0.8792, 0.2021, 0.6056], ["Zn", 0.1601, 0.1709, 0.405], ["B", 0.8323, 0.0052, 0.9719], ["B", 0.4, 0.4886, 0.4142], ["O", 0.7939, 0.4398, 0.1629], ["Zn", 0.0631, 0.2575, 0.1419], ["B", 0.3309, 0.5324, 0.0966], ["B", 0.5229, 0.787, 0.2401], ["O", 0.9437, 0.0406, 0.2067], ["O", 0.7201, 0.0382, 0.9473], ["O", 0.052, 0.9978, 0.3659], ["B", 0.6575, 0.3838, 0.921], ["B", 0.7397, 0.5312, 0.1995], ["O", 0.1009, 0.1502, 0.2564], ["O", 0.553, 0.8448, 0.6515], ["B", 0.0115, 0.771, 0.4884], ["O", 0.3492, 0.1228, 0.9137], ["O", 0.9451, 0.4293, 0.6013], ["O", 0.0212, 0.7679, 0.5975], ["O", 0.1139, 0.407, 0.6939], ["B", 0.0094, 0.8104, 0.7024], ["O", 0.3029, 0.4438, 0.0331], ["O", 0.8439, 0.3385, 0.327], ["O", 0.7471, 0.5579, 0.3084], ["O", 0.3712, 0.5514, 0.3271], ["O", 0.7762, 0.4093, 0.696], ["Zn", 0.597, 0.5699, 0.5238], ["B", 0.8348, 0.4154, 0.5976], ["B", 0.1949, 0.404, 0.0331], ["O", 0.2345, 0.2664, 0.633], ["O", 0.7037, 0.2816, 0.9278], ["B", 0.0195, 0.4651, 0.6787], ["B", 0.6296, 0.8774, 0.3961], ["B", 0.825, 0.827, 0.4004], ["O", 0.3332, 0.4712, 0.5011], ["B", 0.1235, 0.6065, 0.4291], ["B", 0.2691, 0.8656, 0.8432], ["B", 0.5621, 0.3473, 0.4389], ["O", 0.4596, 0.8355, 0.1607], ["O", 0.9781, 0.8501, 0.178], ["Zn", 0.455, 0.5129, 0.6971], ["O", 0.8746, 0.941, 0.8761], ["Zn", 0.8482, 0.2698, 0.9978], ["O", 0.5625, 0.7201, 0.7966], ["O", 0.0582, 0.0052, 0.0179], ["O", 0.914, 0.0468, 0.4988], ["B", 0.9554, 0.974, 0.8104], ["B", 0.5286, 0.6392, 0.8689], ["O", 0.058, 0.7049, 0.416], ["O", 0.2549, 0.6125, 0.1182], ["O", 0.6767, 0.5928, 0.1299], ["B", 0.6208, 0.0145, 0.9866], ["B", 0.159, 0.3051, 0.7059], ["O", 0.0372, 0.2061, 0.4937], ["B", 0.6662, 0.4287, 0.7156], ["B", 0.9491, 0.1554, 0.5266], ["O", 0.1377, 0.5977, 0.8653], ["O", 0.5093, 0.4493, 0.4174], ["O", 0.8964, 0.1111, 0.9813], ["O", 0.6368, 0.4446, 0.0124], ["O", 0.698, 0.6637, 0.4663], ["O", 0.1303, 0.2418, 0.796], ["O", 0.1495, 0.372, 0.9373], ["Zn", 0.9089, 0.2028, 0.7842], ["O", 0.4981, 0.6581, 0.619], ["B", 0.7521, 0.6503, 0.3723], ["O", 0.1198, 0.8259, 0.0394], ["B", 0.2672, 0.1633, 0.5964], ["B", 0.0751, 0.2893, 0.9025], ["O", 0.6872, 0.1837, 0.5637], ["Zn", 0.2167, 0.111, 0.8379], ["Zn", 0.1188, 0.5527, 0.1984], ["O", 0.7668, 0.1423, 0.7434], ["O", 0.0004, 0.5653, 0.7259], ["B", 0.2663, 0.5383, 0.566], ["O", 0.5374, 0.0768, 0.9351], ["O", 0.1947, 0.9408, 0.8935], ["B", 0.3424, 0.9832, 0.6739], ["B", 0.5065, 0.9057, 0.5701], ["O", 0.5009, 0.682, 0.2737], ["B", 0.6305, 0.5557, 0.0328], ["B", 0.4852, 0.9178, 0.0883], ["B", 0.761, 0.361, 0.4001], ["O", 0.0787, 0.1944, 0.9823], ["O", 0.5467, 0.9087, 0.4644], ["O", 0.4396, 0.5731, 0.8483], ["O", 0.2792, 0.0793, 0.6802], ["B", 0.9683, 0.9755, 0.4365], ["O", 0.5427, 0.2092, 0.6986], ["O", 0.7788, 0.4093, 0.5007], ["B", 0.4231, 0.0607, 0.9603], ["O", 0.9861, 0.9191, 0.7148], ["O", 0.5919, 0.4578, 0.6371], ["O", 0.961, 0.3152, 0.8784], ["O", 0.1374, 0.3989, 0.1318], ["O", 0.4171, 0.9725, 0.5914], ["B", 0.7712, 0.1701, 0.6357], ["O", 0.9052, 0.287, 0.1463], ["O", 0.2799, 0.1387, 0.491], ["O", 0.3255, 0.9014, 0.7506], ["B", 0.5809, 0.2195, 0.597], ["O", 0.8426, 0.9407, 0.07], ["O", 0.7406, 0.8943, 0.4249], ["B", 0.0122, 0.0977, 0.9579], ["O", 0.5221, 0.2764, 0.5144], ["Zn", 0.6285, 0.1701, 0.8257], ["O", 0.6262, 0.4267, 0.8206], ["O", 0.2999, 0.5437, 0.6725], ["B", 0.4366, 0.5949, 0.2442], ["O", 0.2831, 0.7645, 0.8832], ["O", 0.6548, 0.3313, 0.3755], ["O", 0.0417, 0.6699, 0.1177], ["O", 0.8277, 0.7325, 0.3439]]}, "structure_after_r2scan": {"lattice_angstrom": [[12.185, 0.126, -0.146], [0.126, 12.188, -0.0], [-0.146, -0.0, 12.028]], "sites_fractional": [["Zn", 0.2861, 0.6135, 0.8052], ["O", 0.5759, 0.6408, 0.9736], ["B", 0.0383, 0.7789, 0.1139], ["B", 0.1264, 0.9213, 0.9829], ["O", 0.026, 0.7408, 0.7886], ["O", 0.9383, 0.8616, 0.4404], ["B", 0.8466, 0.3572, 0.212], ["O", 0.0141, 0.0678, 0.8309], ["O", 0.1797, 0.5935, 0.5296], ["O", 0.6001, 0.9397, 0.0612], ["B", 0.0339, 0.0639, 0.2715], ["Zn", 0.1751, 0.6768, 0.9915], ["B", 0.0559, 0.6292, 0.7884], ["O", 0.6082, 0.8393, 0.2956], ["O", 0.4307, 0.5476, 0.1492], ["O", 0.4084, 0.9724, 0.0296], ["B", 0.5289, 0.7332, 0.6884], ["B", 0.9252, 0.9467, 0.1444], ["O", 0.1215, 0.5318, 0.3485], ["O", 0.879, 0.1995, 0.6051], ["Zn", 0.1582, 0.1702, 0.4082], ["B", 0.8322, 0.0115, 0.9705], ["B", 0.3962, 0.4898, 0.4136], ["O", 0.7961, 0.4472, 0.1626], ["Zn", 0.062, 0.2572, 0.1402], ["B", 0.3278, 0.5302, 0.1009], ["B", 0.5256, 0.7858, 0.2401], ["O", 0.9459, 0.0414, 0.2055], ["O", 0.7195, 0.05, 0.9505], ["O", 0.0542, 0.9987, 0.3676], ["B", 0.66, 0.3974, 0.9246], ["B", 0.7389, 0.5346, 0.2043], ["O", 0.1006, 0.1502, 0.2572], ["O", 0.5544, 0.8346, 0.6483], ["B", 0.018, 0.773, 0.4853], ["O", 0.3469, 0.1259, 0.9175], ["O", 0.9487, 0.4238, 0.5935], ["O", 0.0274, 0.7699, 0.5954], ["O", 0.1165, 0.4037, 0.6921], ["B", 0.0062, 0.8089, 0.7007], ["O", 0.3026, 0.4389, 0.0407], ["O", 0.8371, 0.3349, 0.323], ["O", 0.7493, 0.5578, 0.3146], ["O", 0.3663, 0.5611, 0.3324], ["O", 0.7856, 0.4185, 0.6937], ["Zn", 0.5908, 0.5721, 0.5227], ["B", 0.8383, 0.4167, 0.5929], ["B", 0.1958, 0.3994, 0.0354], ["O", 0.2363, 0.2608, 0.6346], ["O", 0.7026, 0.2932, 0.9313], ["B", 0.0224, 0.4621, 0.6712], ["B", 0.6322, 0.8771, 0.3991], ["B", 0.8278, 0.8256, 0.4055], ["O", 0.3304, 0.4628, 0.4967], ["B", 0.1249, 0.6055, 0.4273], ["B", 0.2693, 0.8597, 0.8423], ["B", 0.5602, 0.3497, 0.4383], ["O", 0.4691, 0.8323, 0.1524], ["O", 0.9817, 0.8517, 0.1765], ["Zn", 0.4591, 0.507, 0.7006], ["O", 0.8683, 0.9477, 0.8724], ["Zn", 0.8507, 0.2723, 0.9913], ["O", 0.5497, 0.7185, 0.8001], ["O", 0.0607, 0.003, 0.0164], ["O", 0.9117, 0.048, 0.4927], ["B", 0.95, 0.9745, 0.808], ["B", 0.5189, 0.6393, 0.874], ["O", 0.0663, 0.7086, 0.4128], ["O", 0.2497, 0.6099, 0.117], ["O", 0.6708, 0.5974, 0.138], ["B", 0.622, 0.0199, 0.9867], ["B", 0.1601, 0.3011, 0.7049], ["O", 0.0353, 0.2031, 0.4949], ["B", 0.6774, 0.4398, 0.7162], ["B", 0.9471, 0.1541, 0.5243], ["O", 0.1352, 0.5928, 0.8604], ["O", 0.5062, 0.4516, 0.4142], ["O", 0.8991, 0.1134, 0.9806], ["O", 0.6282, 0.4525, 0.0168], ["O", 0.6903, 0.6656, 0.4687], ["O", 0.1275, 0.237, 0.7926], ["O", 0.1555, 0.3641, 0.9369], ["Zn", 0.9201, 0.2052, 0.7767], ["O", 0.4902, 0.6531, 0.6201], ["B", 0.7512, 0.6488, 0.3806], ["O", 0.1185, 0.8225, 0.0364], ["B", 0.2686, 0.1574, 0.5991], ["B", 0.0773, 0.2865, 0.9018], ["O", 0.6859, 0.187, 0.5662], ["Zn", 0.2155, 0.1065, 0.8407], ["Zn", 0.115, 0.5522, 0.1955], ["O", 0.7711, 0.1519, 0.7478], ["O", 0.0015, 0.5639, 0.7143], ["B", 0.2664, 0.5288, 0.5651], ["O", 0.5366, 0.0833, 0.9378], ["O", 0.1965, 0.9362, 0.8934], ["B", 0.3451, 0.9777, 0.6773], ["B", 0.5091, 0.9028, 0.5707], ["O", 0.4962, 0.6859, 0.2791], ["B", 0.6214, 0.5625, 0.0404], ["B", 0.4929, 0.915, 0.0814], ["B", 0.7571, 0.36, 0.397], ["O", 0.0812, 0.1906, 0.9806], ["O", 0.5518, 0.9132, 0.4673], ["O", 0.4366, 0.5677, 0.8511], ["O", 0.2814, 0.074, 0.684], ["B", 0.9692, 0.9764, 0.4337], ["O", 0.5461, 0.2187, 0.7027], ["O", 0.7776, 0.4084, 0.4978], ["B", 0.4245, 0.0628, 0.9602], ["O", 0.9792, 0.9163, 0.7138], ["O", 0.5974, 0.4592, 0.6377], ["O", 0.9642, 0.3166, 0.8773], ["O", 0.1348, 0.3973, 0.1307], ["O", 0.4192, 0.9685, 0.5953], ["B", 0.7714, 0.1733, 0.6383], ["O", 0.9053, 0.2911, 0.1434], ["O", 0.2794, 0.1319, 0.4934], ["O", 0.3284, 0.8958, 0.7528], ["B", 0.5816, 0.2259, 0.6], ["O", 0.845, 0.9439, 0.0671], ["O", 0.7433, 0.8933, 0.4269], ["B", 0.0133, 0.0961, 0.9567], ["O", 0.5212, 0.2816, 0.5152], ["Zn", 0.6344, 0.1784, 0.8315], ["O", 0.6454, 0.4498, 0.8239], ["O", 0.3021, 0.5296, 0.6725], ["B", 0.4321, 0.6005, 0.2494], ["O", 0.2784, 0.757, 0.8784], ["O", 0.6509, 0.332, 0.3748], ["O", 0.038, 0.6703, 0.113], ["O", 0.8313, 0.7264, 0.3589]]}, "run_times": ["r²SCAN and HSE06 on the channel's crystal in our DFT code (4 atoms): 11 s on 16 vCPUs (Intel Xeon).", "melt, quench and vibrations of the glass with PET-MAD, 6 runs (132 atoms): 1,327 to 2,971 s each on 4 vCPUs (AMD EPYC, Intel Xeon).", "r²SCAN relaxation of the glass in our DFT code, 6 runs (132 atoms): 280 to 885 s each on 16 vCPUs (Intel Xeon).", "levels of the glass in our DFT code, once with HSE06 and twice with dielectric-dependent PBE0, 6 runs (132 atoms): 388 to 626 s each on 16 vCPUs (Intel Xeon).", "melt and quench of the insulator on the channel with PET-MAD, 10 runs (321 atoms): 849 to 1,729 s each on 16 vCPUs (AMD EPYC, Intel Xeon).", "r²SCAN relaxation of the stack in our DFT code, 10 runs (411 atoms): 554 to 1,565 s each on 16 vCPUs (Intel Xeon)."]}